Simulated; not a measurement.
{"material": "amorphous Si₅₀B₂₆Al₂₄ oxide", "nominal_atomic_percent": {"Al": 8.73, "B": 9.45, "O": 63.64, "Si": 18.18}, "how_its_cells_were_made": "The learned potential PET-MAD-S 1.6 cooled 6 melts of about 99 atoms (starting temperature 3900 to 4500 K) at 110 to 120 K/ps, with its pressure corrected to DFT's, to 45% of their starting temperature, and then to 300 K in a few ps. VASP, in r²SCAN+rVV10 without spin, then relaxed each glass's atoms and volume at 0 K. Springs kept the hot anions from pairing. So fast a quench leaves more disorder than a real glass has, and the composition may really crystallise or unmix.", "cell": "Number 3 of 6. One cell's values scatter about the glass's.", "atoms_in_the_cell": {"Al": 9, "B": 9, "O": 63, "Si": 18}, "structure": {"method": "A learned potential's quench, last relaxed in r²SCAN+rVV10 by our DFT code.", "cubic_cell_side_angstrom": 10.776, "positions_angstrom": {"Al": [[4.41, 1.81, 10.78], [10.17, 1.39, 1.16], [4.29, 2.9, 5.2], [2.23, 2.61, 1.21], [1.17, 2.64, 6.48], [8.44, 0.71, 9.6], [6.19, 9.44, 8.86], [3.65, 5.31, 0.21], [10.72, 4.42, 1.63]], "B": [[10.37, 9.59, 10.45], [4.78, 2.32, 8.03], [6.96, 10.36, 4.14], [9.86, 3.17, 8.51], [5.75, 7.41, 0.02], [6.71, 7.86, 2.1], [3.14, 6.58, 2.91], [7.93, 7.16, 9.62], [3.22, 9.11, 2.33]], "O": [[0.73, 7.02, 8.14], [4.0, 7.62, 5.88], [8.71, 6.88, 4.13], [7.0, 0.16, 8.92], [2.38, 9.19, 1.25], [3.17, 7.71, 8.56], [9.83, 5.96, 6.53], [4.33, 1.65, 9.07], [2.97, 5.94, 4.15], [0.49, 2.8, 0.88], [5.67, 10.2, 4.52], [5.21, 4.24, 5.66], [9.47, 2.02, 9.13], [8.43, 1.14, 0.7], [8.26, 6.78, 8.38], [5.82, 8.22, 1.13], [10.06, 9.1, 3.83], [7.87, 9.78, 4.99], [3.36, 7.96, 3.02], [4.68, 9.47, 9.76], [5.97, 8.69, 7.33], [0.08, 8.34, 10.6], [6.37, 6.82, 2.89], [9.97, 0.41, 5.44], [0.38, 2.54, 4.84], [9.34, 9.97, 9.74], [2.61, 5.67, 6.92], [2.51, 3.36, 5.3], [7.92, 8.51, 2.24], [5.1, 6.27, 10.63], [5.53, 3.45, 8.11], [4.76, 1.81, 3.95], [8.66, 6.91, 10.73], [2.33, 2.33, 2.9], [5.39, 6.07, 7.57], [3.12, 5.89, 1.77], [9.15, 4.08, 2.23], [4.35, 1.82, 6.74], [0.08, 3.26, 7.58], [3.6, 10.03, 7.46], [3.64, 3.43, 0.48], [8.61, 2.52, 4.39], [9.95, 8.66, 6.45], [1.25, 7.36, 5.57], [2.56, 5.42, 9.61], [2.09, 9.94, 9.53], [0.92, 4.49, 3.09], [7.28, 4.71, 4.05], [6.5, 6.91, 5.47], [7.0, 2.75, 2.32], [1.84, 1.22, 7.12], [0.32, 10.69, 0.43], [5.74, 1.11, 0.82], [3.16, 0.16, 5.1], [7.53, 4.68, 6.9], [7.29, 0.25, 2.97], [6.72, 7.86, 9.78], [10.23, 7.25, 2.04], [9.23, 4.38, 8.78], [0.16, 5.56, 0.35], [2.77, 1.04, 0.51], [10.24, 1.13, 2.84], [3.83, 10.29, 2.68]], "Si": [[3.39, 9.25, 8.85], [0.04, 7.27, 6.67], [8.04, 3.56, 3.24], [3.18, 0.54, 6.66], [10.21, 6.97, 0.45], [9.47, 9.64, 5.25], [5.92, 4.63, 7.04], [9.23, 7.95, 3.06], [2.74, 6.65, 5.59], [2.25, 6.38, 8.38], [1.59, 3.31, 3.9], [7.05, 1.27, 1.72], [4.36, 0.25, 4.01], [8.77, 5.42, 7.64], [7.2, 6.3, 4.19], [5.45, 7.39, 6.6], [9.9, 1.58, 4.32], [1.98, 10.4, 0.28]]}}, "density": {"method": "The volume that VASP's r²SCAN+rVV10 gave after the learned potential's quench.", "known_error": "It was 4% from the measured density (root mean square) in 45 oxide glasses and dense films.", "g_per_cm3": 2.46}, "thermal_conductivity": {"method": "Calculated by the harmonic theory of Allen and Feldman, in r²SCAN+rVV10 without spin, by our plane-wave PAW DFT code. That relaxed the cell's atoms again at its volume, to 0.003 eV/Å, and found its force constants by perturbation theory, at 500 eV and Γ. They were interpolated to 4×4×4 wavevectors, with the long-ranged forces of the Born charges. A mode's diffusivity sums its couplings to the others by the heat flux, and we gave that sum's delta function a Gaussian's standard deviation of 1.6 meV, which is four spacings of the lower half of the modes. The modes have Bose–Einstein statistics, and the structure is frozen at every temperature. Anharmonicity, the long free paths of sound waves, any electrons' heat and a film's interfaces are left out.", "known_error": "It usually reads low, and it failed its check on films. For about 55 bulk oxide glasses at room temperature, it gave a median 0.8 of the measured value, and 0.65 to 1.1 for eight in ten. About a quarter of those were measured as diffusivities, which we multiplied by our own heat capacities. For 19 oxide and nitride films the median was 0.8 too, but that range was 0.5 to 1.6, and it predicted the changes between one laboratory's films no better than assuming none. In–Zn and In–Ga–Zn oxides read 0.45 to 0.75, and no oxide of Hf or Zr could be checked. Other temperatures are nearly unchecked, and the cold values can be much lower still, as Si₃N₄'s was at 100 K.", "at_300_k_w_per_m_k": 0.821, "along_x_y_and_z_at_300_k_w_per_m_k": [0.851, 0.833, 0.779], "by_temperature_w_per_m_k": {"100 K": 0.391, "150 K": 0.552, "200 K": 0.668, "250 K": 0.755, "300 K": 0.821, "400 K": 0.914, "500 K": 0.973, "600 K": 1.01}}, "dielectric_response": {"method": "Perturbation theory in r²SCAN+rVV10 by our DFT code, on a shifted 2×2×2 mesh, with the ions' part from the harmonic modes at Γ. One soft mode can dominate that part in a cell.", "known_error": "These weren't themselves checked against measurements. In 356 oxide cells both constants were a median 2% above those of a method in VASP, whose static constant erred by about 25% against measured oxides. That one was 1.6 to 1.8 times too high for five of nine films with much La or Zr, and only 0.4 to 0.6 of the four highest measured constants, those of Nb₂O₅, SrTa₂O₆, LaLuO₃ and a bismuth borate.", "electronic_dielectric_constant": 2.37, "static_dielectric_constant": 4.8, "mean_born_charges_e": {"Al": 2.72, "B": 2.27, "O": -1.63, "Si": 3.2}}, "run_times": ["r²SCAN+rVV10 relaxation, perturbation theory with a field and Allen–Feldman sums in our DFT code (99 atoms): 372 s on 16 vCPUs (AMD EPYC)."]}